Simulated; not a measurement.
{"property": "adsorption energy", "adsorbate": "RuCp2", "adsorbate_name": "bis(cyclopentadienyl)ruthenium", "adsorbate_formula": "C10H10Ru", "surface": "bare bixbyite Y₂O₃(111)", "series": ["Adsorption of compounds of Ru on bare bixbyite Y₂O₃(111), changing the ligands", "Adsorption of the compounds MCp2 on bare bixbyite Y₂O₃(111), changing the central atom M", "Adsorption of RuCp2 on bare oxides, changing the oxide", "Adsorption of RuCp2 on bixbyite Y₂O₃(111), changing how the surface is ended"], "definition": "The energy of the slab with one adsorbate, less those of the relaxed clean slab and the free adsorbate, so that a negative one means binding. It has no zero-point, thermal or spin–orbit term.", "method": "Plane-wave PAW DFT, with a dipole correction and Gaussian smearing of 0.01 eV, extrapolated to none. r²SCAN+rVV10 relaxed the slabs at a cutoff of 570 eV with the Γ point. rev-vdW-DF2, RPBE-D3, HSE06-D3 and ωB97M-V are self-consistent single points on those structures, at 510 eV (570 for ωB97M-V). D3 is the dftd3 library's, with zero damping for RPBE and Becke–Johnson damping for HSE06. The free adsorbate is in a box, at Γ, relaxed from a conformer that the learned potential OrbMol chose. The DFT code's cutoffs are the middle of a smooth edge, and its single points have its search for lower electronic states. The slab's runs have no spin, and that with the adsorbate was tested for a magnetic state.", "slab": "The slab was cut from the bulk crystal, with 3 trilayers, of which the lowest is held. Its back is bare and relaxed. Its cell has 72 O and 48 Y, and one adsorbate on one side, which is 0.52 per nm².", "search": "The learned potential PET-MAD with D3 and another learned potential proposed poses from 240 starts and 48 further moves. DFT took a few steps in 14 trials, and went on to relax 4. The search was for the whole molecule, and didn't look for its reactions, whose products may lie much lower. A further search with PET-MAD, from 80 more starts, let the molecule's ligands slip on its metal, and DFT's trials include its best whole poses. Starts were put in contact, so a barrier may lie between the gas and a structure here.", "known_errors": "Against 25 measured energies of small molecules on bare MgO, TiO₂ and ZnO, r²SCAN+rVV10 passed our check. It missed them by 0.12 eV on average (20% of their mean), always binding too strongly, and changes between like cases by 0.08 eV (23%). The other methods' errors in the energies were 9% in rev-vdW-DF2, 17% in RPBE-D3, 24% in HSE06-D3 and 19% in ωB97M-V. None of those adsorbates had Ru, so this case counts as unchecked. In 76 adsorptions of molecules on silicon and, less often, its oxide and nitride, mostly weak ones, the mean differences from our values corrected to CCSD(T) were 8% (0.05 eV) for r²SCAN+rVV10, 10% for rev-vdW-DF2, 12% for ωB97M-V, 15% for RPBE-D3 and 17% for HSE06-D3. In 70 random cases, two searches that were at least as thorough as this one differed by over 0.05 eV in five (by up to 1.2 eV, or about 50%), and in a sixth only one of them found a minimum with the molecule whole. So a lower structure is missed in a few per cent or more. In 25 cases, 1.3 to 2 times the area moved the energy by 0.02 eV on average (1%), and 0.19 at most. In 27 cases on nine crystalline faces, a slab half as thick again moved it by 0.01 eV on average (1%) and 0.08 at most, but on rutile TiO₂(110) the thickness moved it by up to 0.3 eV (12%).", "adsorption_energy_eV": {"r²SCAN+rVV10": -1.19, "rev-vdW-DF2": -0.99, "RPBE-D3": -1.0, "HSE06-D3": -1.32, "ωB97M-V": -1.24}, "agreement": "The 5 functionals agree on the sign. They span 0.33 eV, or 28% of r²SCAN+rVV10's value.", "log10_of_the_desorption_rate_per_s": {"about": "Only an estimate, which takes the binding energy for the barrier. Its prefactor of 1e16 per second is assumed, and could be off by two or three powers of ten. Each 0.1 eV of error in the energy is about another, and r²SCAN+rVV10 mostly binds too strongly, so the true rate is probably higher, and may lie outside the range. A reaction may come first.", "150 °C": {"r²SCAN+rVV10": 2, "range_over_the_functionals": [0, 4]}, "300 °C": {"r²SCAN+rVV10": 6, "range_over_the_functionals": [4, 7]}}, "in_r²SCAN+rVV10": {"geometry": {"about": "A bond here is a distance within 0.4 Å of the sum of two covalent radii, or 0.3 Å with H.", "binding": "2 of its C are each bonded to 1 Y of the surface.", "bonds_to_the_surface": {"adsorbate C (which had bonds to 2 C, 1 H and 1 Ru) to surface Y (which had bonds to 5 O)": {"ang": [2.95, 3.05], "bond_index_ICOBI": [0.07, 0.06]}}, "height_of_its_lowest_C_over_the_outermost_O_ang": 1.53, "its_most_changed_bonds_free_and_adsorbed_ang": {"Ru–C": [[2.177, 2.163], [2.177, 2.166], [2.178, 2.17], [2.178, 2.172]], "C–C": [[1.429, 1.44], [1.429, 1.438], [1.429, 1.438], [1.429, 1.434]]}, "largest_move_in_the_slab_but_for_H_ang": {"O": 0.07}, "shortest_distance_to_its_periodic_images_ang": 10.6}, "parts_of_the_energy_eV": {"straining_the_slab": 0.07, "straining_the_adsorbate": 0.02, "joining_the_two_in_those_shapes": -1.28}, "rVV10's_term_within_the_whole_eV": -0.45, "bader_charges_e": {"net_on_the_adsorbate's_atoms": -0.01, "at_its_closest_bonds_before_and_after": {"adsorbate C (which had bonds to 2 C, 1 H and 1 Ru)": [-0.11, -0.19], "surface Y (which had bonds to 5 O)": [2.19, 2.2]}}, "dipole_of_the_free_adsorbate_debye": 0.0, "shift_of_the_vacuum_level_on_adsorption_eV": -0.54, "other_relaxed_structures": [{"binding": "1 of its H is bonded to 1 Y of the surface.", "closest_bonds": ["adsorbate H (which had bonds to 1 C) to surface Y (which had bonds to 5 O), 2.51 Å"], "energy_from_the_same_zero_eV": -1.12}], "structure": {"about": "In Å, from the slab's nearest atom, with z along the outward normal.", "cell_ang": [[14.966, 0.0, 0.0], [-7.483, 12.961, 0.0], [0.0, 0.0, 29.0]], "adsorbate": ["Ru 2.08 -3.16 3.44", "C 1.00 -3.39 1.59", "C 1.88 -4.51 1.76", "C 3.22 -4.01 1.80", "C 3.17 -2.59 1.65", "C 1.79 -2.20 1.52", "H -0.09 -3.44 1.55", "H 1.58 -5.55 1.86", "H 4.11 -4.62 1.92", "H 4.01 -1.90 1.69", "H 1.41 -1.19 1.40", "C 0.71 -3.01 5.13", "C 1.51 -1.82 5.06", "C 2.88 -2.20 5.23", "C 2.92 -3.62 5.40", "C 1.59 -4.12 5.33", "H -0.36 -3.05 5.03", "H 1.15 -0.82 4.90", "H 3.72 -1.54 5.22", "H 3.81 -4.21 5.55", "H 1.29 -5.15 5.42"], "nearest_atoms_of_the_slab": ["O 0.00 0.00 0.00", "O -2.01 -3.23 -0.30", "Y -0.24 -2.00 -0.90", "Y 1.93 -5.51 -1.02", "Y 3.80 -1.84 -1.23", "O 0.11 -6.70 -0.44", "O 3.70 0.22 -0.45", "O 3.65 -6.72 -0.46", "O 1.71 -1.37 -1.82", "Y 1.70 0.91 -1.07", "O 3.72 -4.06 -1.45", "O 0.28 -4.09 -1.68", "Y -1.59 -5.30 -0.83", "Y 5.36 -5.61 -1.29", "O 5.99 -1.18 -1.35"]}}, "orbital_levels_from_the_vacuum_eV": {"about": "A thin slab's edges differ from a thick crystal's, and may be those of either face. An empty level within 1.2 eV of the vacuum is left out.", "r²SCAN+rVV10": {"clean_slab_over_the_whole_zone": {"highest_filled": -5.7, "lowest_empty": -2.19}, "free_adsorbate": {"highest_filled": -4.82}, "with_the_adsorbate_on_the_mesh": {"highest_filled": -5.17, "lowest_empty": -1.67, "shares_of_those_on_the_adsorbate": [0.0, 0.11]}}, "HSE06": {"clean_slab_over_the_whole_zone": {"highest_filled": -6.37, "lowest_empty": -1.99}, "free_adsorbate": {"highest_filled": -5.63}, "with_the_adsorbate_on_the_mesh": {"highest_filled": -5.86, "lowest_empty": -1.49, "shares_of_those_on_the_adsorbate": [0.0, 0.12]}}}, "runs_below": "They are those on the slab with its adsorbate, and any that ran out of memory. The references' had like inputs, and are left out with their warnings. The first steps were stopped after six on purpose, which the DFT code can call a failure.", "run_times": ["relaxations with a learned potential, and not DFT (141 atoms): 38 s on one shared H100.", "search for poses with the learned potential PET-MAD-S 1.6.0 and D3, 2 runs (141 atoms): 1,503 to 1,738 s each on 16 vCPUs (AMD EPYC).", "r²SCAN+rVV10 first steps from several poses in the DFT code, 4 runs (141 atoms): 420 to 1,101 s each on 8 vCPUs (AMD EPYC, Intel Xeon).", "r²SCAN+rVV10 relaxation, 4 runs (141 atoms): 63 to 541 s each on 8 vCPUs (AMD EPYC).", "r²SCAN+rVV10 single point, 2 runs (141 atoms): 226 to 324 s each on 16 vCPUs (AMD EPYC, Intel Xeon).", "rev-vdW-DF2 and RPBE single points (141 atoms): 107 s on 8 vCPUs (AMD EPYC).", "HSE06 single point (141 atoms): 23 s on one H200.", "ωB97M-V single point (141 atoms): 53 s on one H100."]}